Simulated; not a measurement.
{"formula": "La2PuO6", "space_group": "Immm", "property": "electric field gradients and quadrupole couplings", "method": {"name": "r²SCAN+U (U = 1 eV on Pu)", "program": "dft", "known_error": "In our tests on 74 crystals, none a known magnet or with a U, 83 quadrupole couplings lay typically 10% from the measured ones, but small ones can be far off, and in four salts with nearly degenerate d orbitals Fe's Mössbauer splittings were mostly 1.6 to 3 times too large."}, "notes": ["The gradients are for atoms at rest. Vzz is the tensor's principal value of largest size. A coupling is the size of eQVzz/h, for the isotope's tabulated quadrupole moment Q (Stone, IAEA, INDC(NDS)-0833, 2021). A site's number counts its element's sites in the structure's order.", "Spin–orbit coupling is left out, which can move the gradients at and beside Pu. In our tests it moved some heavy elements' by next to nothing, and Bi's in Bi₂Se₃ by over half.", "The gradients are those of the magnetic state, whose order, uneven filling of the orbitals or slight distortion can give a site a gradient or an asymmetry that the structure's symmetry forbids. Where it makes a site's atoms differ, the largest is given. An NQR line leaves out the hyperfine field of that order, which would split it.", "The remaining notes are on the crystal's structure and ground state.", "With spin–orbit coupling a gap in r²SCAN+U is usually too narrow, so it needn't be nearer the real one than the gap without.", "r²SCAN+U can choose the wrong magnetic order, or give one to a crystal that really has none."], "caution": "Some of these results are doubtful; see the notes after them.", "structure": {"cell": {"a": 4.024, "b": 5.566, "c": 11.392}, "sites": [["La", "4i", 0, 0, 0.3386], ["Pu", "2a", 0, 0, 0], ["O", "4h", 0, 0.2788, 0.5], ["O", "8l", 0, 0.2336, 0.1472]], "relaxed_in": "r²SCAN+U (U = 1 eV on Pu)", "starting_structure": "a calculated one, made by putting other elements into a structure from the Materials Project or the Crystallography Open Database and relaxing it with the learned potential PET-OMat"}, "values": {"sites": {"La": {"Vzz_1e21_V_per_m2": 4.43, "asymmetry": 0.02, "Vzz_axis": "along a", "isotope": "139La", "quadrupole_coupling_size_MHz": 22.1, "highest_NQR_line_MHz": 4.73}, "Pu": {"Vzz_1e21_V_per_m2": null}, "O1": {"Vzz_1e21_V_per_m2": -3.47, "asymmetry": 0.9, "isotope": "17O", "quadrupole_coupling_size_MHz": 2.15, "highest_NQR_line_MHz": 0.578}, "O2": {"Vzz_1e21_V_per_m2": 5.03, "asymmetry": 0.35, "isotope": "17O", "quadrupole_coupling_size_MHz": 3.11, "highest_NQR_line_MHz": 0.912}}}, "ground_state": {"method": "r²SCAN+U", "program": "dft", "energy_above_hull_meV_per_atom": 75, "magnetic_order": "ferromagnetic", "kind_of_order_is_decided_in_this_method": false}, "notes_on_the_results": {"notes": ["In 10²¹ V/m², Vzz comes out as +13.5 (asymmetry 0.72) at Pu. That isn't given as a value, since the f shell may be partly filled, and this calculation can't be relied on for which of its orbitals are filled.", "Where the asymmetry is near 1, Vzz's sign and axis say little.", "The remaining notes are on the crystal's structure and ground state.", "Another structure of this formula, one built by analogy with a form of La₂MoO₆, in space group C2/c, lies 57 meV per atom below the crystal.", "The ground state's moments on plutonium are the spins alone, without the orbital moments that spin–orbit coupling brings. The real moments on plutonium, and their order, may be quite different, or they may vanish.", "The magnetic order is undecided, since the lowest states are too close to rank with confidence.", "The gap depends on the order: in r²SCAN+U and on the same k-points, another state, with opposed spins and no net moment, has a gap that is 0.23 eV wider.", "The electrons with a U may settle in several states, and this is the lowest that a search found in this cell."]}, "run_times": {"this_property": ["r²SCAN+U single point with electric field gradients (9 atoms, 480 k-points, spin-polarised): 11 s on 16 vCPUs (AMD EPYC)."]}}